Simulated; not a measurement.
{"formula": "Fe2Co", "space_group": "P2_1/m", "property": "electric field gradients and quadrupole couplings", "method": {"name": "r²SCAN", "program": "dft", "known_error": "In our tests on 74 crystals, none a known magnet or with a U, 83 quadrupole couplings lay typically 10% from the measured ones, but small ones can be far off, and in four salts with nearly degenerate d orbitals Fe's Mössbauer splittings were mostly 1.6 to 3 times too large."}, "notes": ["The gradients are for atoms at rest. Vzz is the tensor's principal value of largest size. A coupling is the size of eQVzz/h, for the isotope's tabulated quadrupole moment Q (Stone, IAEA, INDC(NDS)-0833, 2021). A site's number counts its element's sites in the structure's order.", "The gradients are those of the magnetic state, whose order, uneven filling of the orbitals or slight distortion can give a site a gradient or an asymmetry that the structure's symmetry forbids. Where it makes a site's atoms differ, the largest is given. An NQR line leaves out the hyperfine field of that order, which would split it.", "The remaining notes are on the crystal's structure and ground state.", "r²SCAN puts the magnetic metals Cr, Fe and Co too low in energy beside many of their compounds, so one that has been made can seem unstable, most of all where that element is among its competing phases.", "r²SCAN can give a metal moments that are too large, or that the real one lacks, and can choose the wrong order."], "caution": "Some of these results are doubtful; see the notes after them.", "structure": {"cell": {"a": 2.464, "b": 4.004, "c": 6.965, "beta": 90.25}, "sites": [["Fe", "2e", -0.0076, 0.25, 0.2558], ["Fe", "2e", 0.6605, 0.25, 0.9163], ["Co", "2e", 0.3327, 0.25, 0.5843]], "relaxed_in": "r²SCAN", "starting_structure": "a calculated one from the Alexandria database"}, "values": {"sites": {"Fe1": {"Vzz_1e21_V_per_m2": -0.7, "asymmetry": 0.11}, "Fe2": {"Vzz_1e21_V_per_m2": 1.18, "asymmetry": 0.17}, "Co": {"Vzz_1e21_V_per_m2": 1.56, "asymmetry": 0.81, "Vzz_axis": "along a (towards a neighbouring Co)", "isotope": "59Co", "quadrupole_coupling_size_MHz": 15.9, "highest_NQR_line_MHz": 3.16}}}, "ground_state": {"method": "r²SCAN", "program": "dft", "energy_above_hull_meV_per_atom": 64, "magnetic_order": "ferromagnetic"}, "notes_on_the_results": {"notes": ["By Löwdin's projections, Co's d orbitals hold 7.73 electrons, and dxy + dx²−y² − (dxz + dyz)/2 − dz² is +0.05, with z along the axis of Vzz. These counts move charge from anions to cations, so they compare only between sites with like neighbours, and to about 0.03 electron. A positive imbalance makes Vzz more positive, but uneven p orbitals, which aren't counted, often outweigh it.", "At Fe1 and Fe2, a coarser mesh of k-points may change the gradient by up to a quarter, or by 0.04 × 10²¹ V/m² where it is small.", "Where the asymmetry is near 1, Vzz's sign and axis say little.", "The remaining notes are on the crystal's structure and ground state.", "Another structure of this formula, one from Alexandria in space group Cmmm, lies 62 meV per atom below the crystal."]}, "run_times": {"this_property": ["r²SCAN single point with electric field gradients, 2 runs (6 atoms, spin-polarised): 2.2 min (2,688 k-points) and 3.6 min (5,440 k-points) on 16 vCPUs (Intel Xeon).", "r²SCAN single point (6 atoms, 1,260 k-points, spin-polarised): 21 s on 16 vCPUs (AMD EPYC).", "Together these used 97 vCPU-minutes."]}}